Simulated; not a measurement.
{"formula": "Sc6BiP2Te3", "space_group": "C2/m", "property": "relaxed structure and formation energy", "method": {"name": "r²SCAN", "program": "dft", "known_error": "On compounds other than oxides and halides in our tests, it missed measured formation enthalpies by 0.06 eV per atom and volumes by 1.6% on average. Its competing phases and elements may have used any of our builds. Put on one zero, their energies agreed within 0.13 meV per atom in nine of ten, but about one magnetic run in fifty ended in another state."}, "notes": ["A learned potential took the relaxation's first steps, and DFT finished it. No distortion of lower symmetry was looked for, except any that an order of spins or orbitals brings, so the crystal may be unstable against one.", "The values with spin–orbit coupling rest on a further run, with no atom moved. All the others leave it out.", "The hull is built from a list of measured and predicted phases of these elements, in the same method. Most of those were relaxed by a learned potential and then loosely by DFT, which in a few left the potential's cell as it was.", "In our tests the cohesive energies of 22 transition metals missed by 0.4 eV per atom on average, and a compound carries its elements' errors in proportion.", "Without spin–orbit coupling, which lowers free atoms of Tl, Pb, Bi and Po, the cohesive energy is too high.", "The states at the Fermi level are averaged over about 0.1 eV.", "A label such as Sc1 counts that element's sites, in the structure's order.", "Our list of phases has no other structure of this formula, so none was compared."], "values": {"formation_energy_eV_per_atom": -1.399, "energy_above_hull_meV_per_atom": 49, "cohesive_energy_eV_per_atom": 4.73, "band_gap_eV": 0.0, "states_at_fermi_level_per_eV_per_atom": 0.34, "unenhanced_sommerfeld_coefficient_mJ_per_K2_per_mol_of_atoms": 0.8, "density_g_per_cm3": 5.45, "volume_Å3_per_atom": 23.43, "magnetic_order": "none", "formation_energy_with_spin_orbit_eV_per_atom": -1.391, "band_gap_with_spin_orbit_eV": 0.0, "states_at_fermi_level_with_spin_orbit_per_eV_per_atom": 0.34, "dimensions_of_bonding": 3, "is_polar": false, "nearest_neighbours_Å": {"Sc–P": 2.59, "Sc–Te": 2.87, "Sc–Bi": 2.88}, "neighbours": {"Sc1": "2 P at 2.65 Å, 3 Te (1 at 2.89 and 2 at 3.09 Å), 1 Bi at 2.99 Å and 1 Sc at 3.53 Å", "Sc2": "3 P (1 at 2.61 and 2 at 2.68 Å), 3 Te (2 at 3.06 and 1 at 3.08 Å) and 3 Sc (1 at 3.53 and 2 at 3.57 Å) [ScP₃Te₃ octahedron, angles 81 to 96°]", "Sc3": "1 P at 2.59 Å, 3 Te (2 at 2.87 and 1 at 3.11 Å) and 2 Bi at 2.88 Å [ScPTe₃, with angles of 83, 88, 97 and 180°]", "Bi": "6 Sc (4 at 2.88 and 2 at 2.99 Å) [octahedron, angles 79 to 101°]", "P": "6 Sc at 2.59 to 2.68 Å", "Te1": "6 Sc (4 at 2.87 and 2 at 3.08 Å)", "Te2": "6 Sc at 2.89 to 3.11 Å"}, "shortest_distances_of_other_pairs_Å": {"Bi–Bi": 3.99}, "lowest_mixture_of_other_formulas": [{"formula": "Sc2PTe", "space_group": "P6_3/mmc", "share_of_atoms": 0.667, "formation_energy_eV_per_atom": -1.615, "structure_is_by_analogy": true}, {"formula": "Sc2BiTe", "space_group": "Pbcm", "share_of_atoms": 0.333, "formation_energy_eV_per_atom": -1.113, "structure_is_from": "OQMD"}], "energy_above_that_mixture_meV_per_atom": 49}, "structure": {"cell": {"a": 17.741, "b": 3.993, "c": 8.183, "beta": 104.05}, "sites": [["Sc", "4i", 0.1728, 0, 0.1291], ["Sc", "4i", 0.1786, 0, 0.5635], ["Sc", "4i", 0.4803, 0, 0.7386], ["Bi", "2a", 0, 0, 0], ["P", "4i", 0.3298, 0, 0.659], ["Te", "2c", 0, 0, 0.5], ["Te", "4i", 0.3389, 0, 0.1647]], "relaxed_in": "r²SCAN", "before_relaxation": {"source": "a calculated one from the Alexandria database", "space_group": "C2/m", "cell": {"a": 17.766, "b": 3.989, "c": 8.196, "beta": 104}, "sites": [["Sc", "4i", 0.1743, 0, 0.1309], ["Sc", "4i", 0.1785, 0, 0.5634], ["Sc", "4i", 0.479, 0, 0.7367], ["Bi", "2a", 0, 0, 0], ["P", "4i", 0.3292, 0, 0.6584], ["Te", "2c", 0, 0, 0.5], ["Te", "4i", 0.3404, 0, 0.1645]]}}, "notes_on_the_results": {"notes": ["Through its 2 P and 3 Te, Sc1 shares edges with 8 Sc, and corners with 9 Sc (Sc–P/Te–Sc 91 to 176°). Through its 3 P and 3 Te, Sc2 shares edges with 12 Sc, and corners with 6 Sc (Sc–P/Te–Sc 171 to 180°). Through its 1 P and 3 Te, Sc3 shares edges with 5 Sc, and corners with 10 Sc (Sc–P/Te–Sc 88 to 180°). That count leaves out Bi.", "The formation energy is relative to hcp Sc (ferromagnetic in r²SCAN, unlike the real metal; the moments lower that metal by about 40 meV per Sc atom), rhombohedral Bi, black P (measured enthalpies usually start from red P or else from white P, which lies higher) and trigonal Te.", "No lower state came from starting with parallel or opposed spins."]}, "run_times": {"relaxation_and_ground_state": ["The learned potential PET-MAD, first guess at the structure, which DFT may not use (12 atoms): 14 s on 4 vCPUs (AMD EPYC).", "r²SCAN single point, 4 runs (12 atoms): from 9 s (135 k-points, light settings) to 14 s (144 k-points, light settings) on 4 vCPUs (AMD EPYC), summing to 49 s.", "r²SCAN single point, 9 runs: from 10 s (12 atoms, 135 k-points, spin-polarised, light settings) to 63 s (24 atoms, 72 k-points, spin-polarised, light settings) on 16 vCPUs, summing to 3.1 min.", "r²SCAN relaxation (12 atoms, 160 k-points, 5 steps): 18 s on 16 vCPUs (Intel Xeon).", "r²SCAN single point with band energies (12 atoms, 160 k-points, bands at 225 k-points): 27 s on 16 vCPUs (Intel Xeon).", "r²SCAN single point with density of states (12 atoms, 80 k-points, 640-point k-mesh for the density of states): 18 s on 16 vCPUs (Intel Xeon).", "r²SCAN+SOC single point with density of states (12 atoms, 80 k-points, 640-point k-mesh for the density of states): 66 s on 16 vCPUs (Intel Xeon).", "Together these used 89 vCPU-minutes."]}}